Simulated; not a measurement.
{"formula": "Sr2CaS3", "space_group": "Immm", "property": "band gap", "method": {"name": "HSE06, without phonons or spin–orbit coupling, but for the values that name the coupling", "program": "dft", "known_error": "In our tests on 150 semiconductors to which it gave 1 to 4 eV, HSE06 missed the measured gap by 0.3 eV on average, and was up to about 1 eV too narrow in ionic ones."}, "notes": ["HSE06's band edges were sought on its k-mesh, at points where the ground state's bands lie at or near their edges, and where its own levels pointed to a narrower gap. So a place that symmetry doesn't fix is usually taken from those bands, and is only rough.", "Coordinates of k are in the reciprocal axes of the conventional cell."], "caution": "The crystal's structure or ground state is in some doubt; see the notes after the results.", "structure": {"cell": {"a": 4.169, "b": 5.921, "c": 12.529}, "sites": [["Sr", "4i", 0, 0, 0.3328], ["Ca", "2a", 0, 0, 0], ["S", "2d", 0.5, 0, 0.5], ["S", "4j", 0.5, 0, 0.1589]], "relaxed_in": "r²SCAN+rVV10", "starting_structure": "a calculated one from the Alexandria database"}, "values": {"band_gap_eV": 3.41, "gap_type": "indirect", "valence_top_at": "Γ", "conduction_bottom_at": "zone-boundary point k = (0, 0, 1)", "least_direct_gap_eV": 3.9, "least_direct_gap_at": "near k = (0, 0, 0.89)", "band_gap_with_spin_orbit_eV": 3.38}, "ground_state": {"method": "r²SCAN+rVV10", "program": "dft", "energy_above_hull_meV_per_atom": 17, "band_gap_eV": 2.8, "magnetic_order": "none"}, "notes_on_the_results": {"notes": ["The gap with spin–orbit coupling is HSE06's, less the 0.03 eV that the coupling takes from the gap in r²SCAN on this structure.", "The remaining notes are on the crystal's structure and ground state.", "Another structure of this formula, one from OQMD in space group P-3m1, lies 5 meV per atom below the crystal."]}, "run_times": {"this_property": ["HSE06 single point with band energies (6 atoms, 72 k-points, bands at 3 k-points): 9 s on 16 vCPUs (AMD EPYC).", "r²SCAN single point, 2 runs (6 atoms): 5 s (64 k-points) and 7 s (243 k-points) on 4 vCPUs (AMD EPYC).", "r²SCAN single point with band energies, 4 runs (6 atoms, 64 k-points): from 6 s (bands at 8 k-points) to 10 s (bands at 79 k-points) on 4 vCPUs (AMD EPYC), summing to 29 s.", "r²SCAN+SOC single point with band energies (6 atoms, 64 k-points, with a search for the band edges over many further k-points): 9 s on 16 vCPUs (AMD EPYC).", "Together these used 7.5 vCPU-minutes.", "Of these, the runs added for a study of the band edges with spin–orbit coupling (methods run: r²SCAN, r²SCAN+SOC) used 5.1 vCPU-minutes.", "A calculation may also rest on runs that weren't added for it."]}}